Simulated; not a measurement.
{"formula": "K2CuNbS4", "space_group": "Fddd", "property": "the gap's shift by zero-point motion and by warming, and its slope", "method": {"name": "the gap with temperature, starting from the crystal as relaxed in r²SCAN+rVV10", "program": "VASP 6.6.1; our DFT code; the learned potential PET-OMAD; the learned potential PET-MAD", "settings": {"functional": "r2SCAN"}, "run_in": "r²SCAN", "by_quantity": ["band gap: r²SCAN+rVV10's gap plus its shift to 300 K, by r²SCAN's harmonic phonons, and in part a learned potential's expansion of a structure that it relaxed and DFT didn't", "slope of the gap with temperature, zero-point shift of the gap: r²SCAN's harmonic phonons, and in part a learned potential's expansion of a structure that it relaxed and DFT didn't"], "in_general": "Second-order perturbation theory (Allen, Heine and Cardona, non-adiabatic) shifts the ground state's band edges by PBEsol's or r²SCAN's harmonic phonons, corrected for long polar waves. Thermal expansion comes from a learned potential, which relaxes the crystal itself, and its effect from the ground state's method. Anharmonicity, spin–orbit coupling and excitons are omitted. PBE's zero-point shifts mostly lie within 25% of measured ones (Miglio and others, 2020), and slopes are usually too gentle. A run that names no functional takes r²SCAN where the tool allows that for the crystal, and otherwise PBEsol. In our tests on 15 crystals, r²SCAN's zero-point shifts were 40% over measured ones at the median. PBEsol's shifts are ABINIT's or Quantum ESPRESSO 7.5's, with our own pseudopotentials. r²SCAN's are VASP's, from displaced supercells. Our scripts join the sums and work out α, the expansion, supercells' force constants and, outside ABINIT, the longest waves."}, "caution": "Some of these results are doubtful; see the notes after them.", "values": {"zero-point_shift_of_the_gap_with_r²SCAN's_phonons_in_meV": -192, "shift_of_the_gap_at_300_K_from_the_static_crystal's_with_r²SCAN's_phonons_in_meV": -352, "change_of_the_gap_with_temperature_near_300_K_with_r²SCAN's_phonons_in_meV/K": -0.774, "change_of_the_gap_with_temperature_near_300_K_at_a_fixed_lattice_with_r²SCAN's_phonons_in_meV/K": -0.787, "zero-point_shift_of_the_gap_at_a_fixed_lattice_with_r²SCAN's_phonons_in_meV": -193, "shift_of_the_gap_at_300_K_at_a_fixed_lattice_with_r²SCAN's_phonons_in_meV": -363, "band_gap_at_300_K_with_r²SCAN's_phonons_in_eV": 1.85, "Fröhlich_coupling_α_of_the_more_strongly_coupled_carrier_with_r²SCAN's_phonons": 4.7}, "structure": {"origin_choice": 2, "cell": {"a": 5.525, "b": 12.969, "c": 22.868}, "sites": [["K", "16g", 0.125, 0.125, 0.446], ["Cu", "8a", 0.125, 0.125, 0.125], ["Nb", "8b", 0.125, 0.125, 0.625], ["S", "32h", 0.1196, 0.2732, 0.9313]], "relaxed_in": "r²SCAN+rVV10", "starting_structure": "a measured one from the Crystallography Open Database"}, "notes_on_the_results": {"notes": ["The gap with temperature, by the non-adiabatic theory of Allen, Heine and Cardona in VASP, with r²SCAN's electrons and harmonic phonons in the ground state's own cell. Between the ground state's band edges this calculation has a gap of 2.22 eV.", "At a fixed lattice, zero-point motion moves the valence edge (at a point near k = (0.47, 0, 0)) by +102 meV and the conduction edge (at a point near k = (0, 0, 0.72)) by −91, and so the gap by −193. At 300 K these are +174, −189 and −363 meV.", "For comparison, the long-range field of polar phonons alone would bind a hole by 97 meV (α = 4.7, with ⟨√m⟩² = 3.1 electron masses), and an electron by 79 meV (α = 3.8, with ⟨√m⟩² = 2.1 electron masses). That is Fröhlich's αħω, with ε∞ = 4.4, ε₀ = 7.6 and a mean polar phonon of 21 meV. The Born charges and ε∞ are by perturbation theory in our DFT code, with r²SCAN.", "The phonons' mean energy is 23 meV. The atoms' root mean square displacements along one axis at 0 and 300 K are, in pm: S 6.0 and 14.3; K 7.0 and 16.8; Cu 5.4 and 14.5; Nb 3.9 and 10.8.", "The thermal expansion is by the quasi-harmonic approximation to first order, in the learned potential PET-OMAD, on a structure that the potential relaxed and DFT didn't. Put on the ground state's own cell, it changes the volume by +0.85% at 0 K and +3.85% at 300 K, by which temperature it has changed a by +0.34%, b by +2.36% and c by +1.10%. In r²SCAN+rVV10 that moves the gap by +1 and +10 meV, with a slope of +0.013 meV/K near 300 K. A second learned potential, PET-MAD, gives its own expansion, likewise of a structure that it relaxed, by which the gap in r²SCAN+rVV10 moves by −2 and −3 meV, with a slope of −0.016 meV/K. Such potentials' expansions are typically 10 to 20% off measurement, and they often err on which axis expands more.", "In all, the gap lies −192 meV from the static crystal's at 0 K, and −352 meV at 300 K. Near 300 K it changes by −0.774 meV/K: −0.787 by vibrations and +0.013 by expansion. With r²SCAN+rVV10's static gap of 2.20 eV, that leaves 1.85 eV at 300 K.", "The phonons were calculated in one supercell, of 48 atoms and with one wave vector for its electrons, and interpolated to a mesh of 16×16×16, with a correction for longer polar waves. Halving that mesh moves the shifts at 0 and 300 K by 19 and 10 meV, and the slope by 0.03 meV/K. The sum's broadening, of 20 meV, makes the polar phonons' part of the slope a tenth or two too steep."], "on_the_method": {"caveats": ["A second learned potential, PET-MAD, gives its own expansion, likewise of a structure that it relaxed, by which the gap in r²SCAN+rVV10 moves by −2 and −3 meV, with a slope of −0.016 meV/K. Such potentials' expansions are typically 10 to 20% off measurement, and they often err on which axis expands more."]}}, "run_times": {"this_calculation": ["Our DFT code, r²SCAN single point (16 atoms, 48 k-points): 9 s on 4 vCPUs (Intel Xeon).", "Our DFT code, r²SCAN DFPT permittivity and Born charges with their ground state (16 atoms, 48 k-points, further k-points of its own for the field's response): 16 s on 16 vCPUs (Intel Xeon).", "The learned potential PET-OMAD, relaxation, and quasi-harmonic phonons in supercells (16-atom unit cell): 2.4 min on 4 vCPUs (AMD EPYC).", "Our DFT code, r²SCAN+rVV10 single point, 7 runs (16 atoms, 160 k-points): 7 to 13 s each on 16 vCPUs, summing to 71 s.", "Our DFT code, r²SCAN+rVV10 single point with band energies, 7 runs (16 atoms, 20 k-points): from 5 s to 10 s (both of those: bands at 26 k-points) on 16 vCPUs, summing to 47 s.", "Our DFT code, r²SCAN+rVV10 single point with band energies (16 atoms, 20 k-points, bands at 1 k-point): 9 s on 4 vCPUs (AMD EPYC).", "The learned potential PET-MAD, relaxation, and quasi-harmonic phonons in supercells (16-atom unit cell): 2.7 min on 4 vCPUs (AMD EPYC)."]}}